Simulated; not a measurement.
{"title": "Ligand's removal by a hydrogen atom, on α-cristobalite SiO₂(101) with 4.9 single silanols per nm²: first HfI₄ binds at O–H and loses I as HI; and in this step an H atom takes the grafted group's I, as HI", "sort": "ligand's removal by a hydrogen atom", "process": "Steps of this sort occur in a plasma's half-cycle of atomic layer deposition. These molecules and this surface are one of many combinations that were calculated for comparison, and need not be a working process.", "equation": "O–HfI₃* + H → O–HfI₂* + HI", "notation": "A star marks what is bound to the surface. The atoms before a grafted atom count the surface's hydrogens that its ligands have taken, and it may be bonded to more.", "surface": "α-cristobalite SiO₂(101) with 4.9 single silanols per nm², carrying the product of O–H* + HfI₄ → O–HfI₃* + HI. Its Hf atom is bonded to one O and one OH of the face's own", "molecules": ["HfI₄, hafnium tetraiodide", "H, hydrogen atom", "HI, hydrogen iodide"], "series": [{"series": "on α-cristobalite SiO₂(101) with 4.9 single silanols per nm²: first MI₄ binds at O–H and loses I as HI; and in this step an H atom takes the grafted group's I, as HI", "what_changes": "the central atom M", "here": "Hf"}, {"series": "on α-cristobalite SiO₂(101) with 4.9 single silanols per nm²: first HfL₄ binds at O–H and loses L as HL; and in this step an H atom takes the grafted group's L, as HL", "what_changes": "the ligand L", "here": "I"}], "method": {"slab": "The slab was cut from the bulk crystal, with two sheets of tetrahedra. Its lowest layers are held at the bulk's places, and their cut bonds are capped with H. Its top was annealed with the learned potential PET-MAD-S 1.6, and r²SCAN+rVV10 then chose among several forms. The cell has r²SCAN+rVV10's own lattice constants. For this record DFT relaxed all but the 40 held atoms of the slab's 115 (HfSi₃₂H₁₅O₆₄I₃), in a periodic cell of 12.86 by 12.86 Å at 99° (1.63 nm²) that is 25 Å high.", "dft": "Plane-wave PAW DFT in our DFT code, with a cutoff of 540 eV (around which the plane waves fade out), the Γ point alone, Gaussian smearing of 0.01 eV and a dipole correction. Each gas is one molecule in a box, at the same cutoff. Structures were converged on r²SCAN+rVV10's own forces, to 0.03 eV/Å unless a doubt says otherwise, by our optimiser, in which a learned potential only chooses the next point. Each energy is then a single point with a search for lower electronic states, magnetic ones included. The values in HSE06-D3(BJ), rev-vdW-DF2, RPBE and ωB97M-V are such single points on r²SCAN+rVV10's structures, and not those methods' own minima or saddles. RPBE has no dispersion term, so can put a state that dispersion binds, as it does a large adsorbed molecule, far too high.", "search": "The radical was set down by rule at the 2 most open sites, and the path was sought in DFT from there, with no wider search. Another path, or another reaction altogether, may exist.", "zero_point_terms": "They are harmonic, from the vibrations of 8 atoms at and around the reacting bonds, with all the others held. Each is for r²SCAN+rVV10's own states, and needn't suit a method whose value is between others.", "warnings": "The optimiser's points go through the program's interface for dynamics, which can warn of a trajectory's energy whenever the search jumps to an unrelated structure. A real change of electronic state at a given structure shows against its single point, and is then listed as a doubt."}, "known_errors": ["This sort of step hasn't been checked against measurements. Where 17 of our saddles' energies from the gas were set against experiments, mostly for small molecules on silicon and metals, r²SCAN+rVV10 was off by 0.38 eV on average (70% of their mean size), and too low in 16. On the same structures the error was 0.30 eV (55%) in rev-vdW-DF2, 0.28 eV (51%) in RPBE.", "On our structures, mostly of non-metals, VASP's single points repeated 133 of r²SCAN+rVV10's barriers to 0.008 eV on average (1% of their mean size), and 159 reaction energies to 0.012 eV (1%). A finer k-mesh moved such values by under 0.01 eV on average (under 1%), and by 0.17 eV at most.", "Energies are electronic ones, extrapolated to no smearing, with no zero-point, thermal or entropy terms and no spin–orbit coupling. They hold for this slab and coverage, and the slab's size wasn't varied for this case."], "reacting_bonds": {"site_and_mechanism": "at the ligand's I", "bonds_to_form": ["H116–I115"], "bonds_free_to_break_or_stay": ["Hf112–I115"]}, "outcome": "No barrier was found along this path. DFT followed it downhill to the reacted state. It starts 0.04 eV below the reactants apart, with the gas's nearest atom 2.9 Å from one of the surface's. That took a rough scan of the bonds' lengths out of a shallow minimum, which rose by no more than 0.01 eV. The path's largest rise is from the path's end to the products apart.", "values": [{"quantity": "barrier from the path's start to its end", "definition": "No saddle was found, in r²SCAN+rVV10. The other methods didn't test that.", "eV": {"r²SCAN+rVV10": 0.0}}, {"quantity": "largest rise", "definition": "Each method's own largest rise from one state to a later one, between the reactants and the products, among the states that it calculated. In r²SCAN+rVV10 it's from the path's end to the products apart.", "eV": {"r²SCAN+rVV10": 0.8, "HSE06-D3(BJ)": 0.85, "rev-vdW-DF2": 0.76, "RPBE": 0.31, "ωB97M-V": 0.65}, "agreement": "The slab's 4 methods with dispersion span 0.20 eV, or 25% of r²SCAN+rVV10's value.", "zero_point_term_to_add_eV": {"r²SCAN+rVV10": -0.01}}, {"quantity": "adsorption energy", "definition": "The energy of the path's start less that of the reactants apart. It's negative where the gas binds, before it reacts. That state is only where the aimed path led, and no other place was searched.", "eV": {"r²SCAN+rVV10": -0.04, "HSE06-D3(BJ)": 0.01, "rev-vdW-DF2": -0.03, "RPBE": 0.05, "ωB97M-V": 0.06}, "agreement": "The slab's 4 methods with dispersion disagree on the sign, and span 0.10 eV. RPBE, without dispersion, has the opposite sign to r²SCAN+rVV10.", "zero_point_term_to_add_eV": {"r²SCAN+rVV10": 0.01}}, {"quantity": "reaction energy", "definition": "The energy of the products apart less that of the reactants apart. It's negative where the step releases energy. The surface after was relaxed from this path's end, and may not be in its lowest form.", "eV": {"r²SCAN+rVV10": 0.53, "HSE06-D3(BJ)": 0.63, "rev-vdW-DF2": 0.37, "RPBE": 0.09, "ωB97M-V": 0.47}, "agreement": "The slab's 4 methods with dispersion agree on the sign, and span 0.26 eV, or 49% of r²SCAN+rVV10's value. RPBE, without dispersion, has the same sign as r²SCAN+rVV10.", "zero_point_term_to_add_eV": {"r²SCAN+rVV10": 0.12}}, {"quantity": "reaction energy before anything leaves", "definition": "The energy of the path's end less that of the reactants apart.", "eV": {"r²SCAN+rVV10": -0.27, "HSE06-D3(BJ)": -0.21, "rev-vdW-DF2": -0.38, "RPBE": -0.22, "ωB97M-V": -0.18}, "agreement": "The slab's 4 methods with dispersion agree on the sign, and span 0.20 eV, or 74% of r²SCAN+rVV10's value. RPBE, without dispersion, has the same sign as r²SCAN+rVV10.", "zero_point_term_to_add_eV": {"r²SCAN+rVV10": 0.13}}, {"quantity": "desorption energy of what leaves", "definition": "The energy of the products apart less that of the path's end. It includes the surface's relaxation afterwards, and no barrier to it was searched for.", "eV": {"r²SCAN+rVV10": 0.8, "HSE06-D3(BJ)": 0.85, "rev-vdW-DF2": 0.76, "RPBE": 0.31, "ωB97M-V": 0.65}, "agreement": "The slab's 4 methods with dispersion agree on the sign, and span 0.20 eV, or 25% of r²SCAN+rVV10's value. RPBE, without dispersion, has the same sign as r²SCAN+rVV10.", "zero_point_term_to_add_eV": {"r²SCAN+rVV10": -0.01}}], "notes": ["A separate search over sites and conformers found no product of this equation alone that lies more than 0.05 eV below this path's."], "states": {"about": "All of these are r²SCAN+rVV10's, unless a key names another method. An atom's number is its place in the cell, and a bonded neighbour is any atom within about 1.3 times the sum of the covalent radii, which at a saddle can be a mere contact. Energies count from the surface before the step, with any arriving gas far away. Stiff vibrations are the harmonic ones above 1300 cm⁻¹, of the atoms around the reacting bonds alone. Atoms' moments are Hirshfeld's. A slab's gap and edges are those of the whole thin slab at its k-points, surface states and underside included, so they aren't the material's own. Where a molecule has no bound empty level, its LUMO is a state of its box. The dipole is the whole cell's, and is positive where its positive end is on top.", "in_order": [{"state": "the surface before the step", "is": "a minimum", "lengths_Å": {"Hf112–I115": 2.71}, "stiff_vibrations_per_cm": [3524], "bonded_neighbours_Å": {"Hf112": "O98 1.91, O105 2.35, I115 2.71, I113 2.73, I114 2.77", "I115": "Hf112 2.71"}, "bader_charges_e": {"Hf112": 2.31, "I115": -0.54}, "gap_eV": {"r²SCAN+rVV10": 3.45, "HSE06-D3(BJ)": 4.15}, "band_edges_from_the_vacuum_eV": {"r²SCAN+rVV10": {"highest_filled": -6.84, "lowest_empty": -3.39}, "HSE06-D3(BJ)": {"highest_filled": -7.24, "lowest_empty": -3.09}}, "dipole_e_Å": -0.42}, {"state": "the arriving gas", "is": "an atom of H", "bonded_neighbours_Å": {"H116": "none"}, "bader_charges_e": {"H116": 0.0}, "moments_muB": {"molecule": 1.0, "H116": 1.0}}, {"state": "the path's start", "is": "a minimum", "energy_eV": -0.04, "lengths_Å": {"H116–I115": 2.89, "Hf112–I115": 2.72}, "stiff_vibrations_per_cm": [3519], "bonded_neighbours_Å": {"Hf112": "O98 1.91, O105 2.35, I115 2.72, I113 2.73, I114 2.77", "I115": "Hf112 2.72", "H116": "none"}, "bader_charges_e": {"Hf112": 2.31, "I115": -0.52, "H116": -0.02}, "moments_muB": {"cell": 1.0, "H116": 0.91}, "gap_eV": {"r²SCAN+rVV10": 3.43, "HSE06-D3(BJ)": 4.13}, "dipole_e_Å": -0.46}, {"state": "the path's end", "is": "a minimum", "energy_eV": -0.27, "lengths_Å": {"H116–I115": 1.72, "Hf112–I115": 2.81}, "stiff_vibrations_per_cm": [1421, 3501], "bonded_neighbours_Å": {"Hf112": "O98 1.92, O105 2.28, I113 2.77, I114 2.80, I115 2.81", "I115": "H116 1.72, Hf112 2.81", "H116": "I115 1.72"}, "bader_charges_e": {"Hf112": 2.09, "I115": -0.09, "H116": -0.08}, "moments_muB": {"cell": 1.0, "Hf112": 0.53, "H116": 0.18, "I115": 0.15}, "gap_eV": {"r²SCAN+rVV10": 1.37, "HSE06-D3(BJ)": 1.8}, "dipole_e_Å": -0.22}, {"state": "the surface after the step", "is": "a minimum", "stiff_vibrations_per_cm": [3574], "bonded_neighbours_Å": {"Hf112": "O98 1.93, O105 2.27, I113 2.68, I114 2.80"}, "bader_charges_e": {"Hf112": 1.9}, "moments_muB": {"cell": 1.0, "Hf112": 0.81}, "gap_eV": {"r²SCAN+rVV10": 1.95, "HSE06-D3(BJ)": 2.5}, "band_edges_from_the_vacuum_eV": {"r²SCAN+rVV10": {"highest_filled": -4.54, "lowest_empty": -2.59}, "HSE06-D3(BJ)": {"highest_filled": -4.85, "lowest_empty": -2.35}}, "dipole_e_Å": -0.51}, {"state": "the leaving gas", "is": "a molecule of HI", "lengths_Å": {"H116–I115": 1.61}, "stiff_vibrations_per_cm": [2321], "bonded_neighbours_Å": {"I115": "H116 1.61", "H116": "I115 1.61"}, "bader_charges_e": {"I115": 0.06, "H116": -0.06}, "homo_lumo_gap_eV": {"r²SCAN+rVV10": 5.61, "HSE06-D3(BJ)": 6.19}}]}, "structures": {"about": "Positions in Å of the reacting groups and the atoms that hold them, with the vacuum along +z. The slab is periodic in its plane, so two bonded atoms may be printed a cell apart. The minima and saddles are r²SCAN+rVV10's.", "the path's start": "O98 1.69 11.22 13.81; O105 4.64 11.36 14.10; Hf112 2.70 11.63 15.38; I113 3.56 9.39 16.69; I114 3.93 14.07 15.86; I115 0.54 12.13 16.96; H116 -1.73 12.74 18.65", "the path's end": "O98 1.63 11.22 13.81; O105 4.67 11.35 14.09; Hf112 2.77 11.58 15.33; I113 3.41 9.22 16.63; I114 3.91 14.06 15.94; I115 0.61 11.94 17.09; H116 0.43 10.48 17.98"}, "run_times": ["search for the lowest product with the learned potential PET-MAD and D3(BJ), 2 runs (116 to 117 atoms): 272 to 421 s each on 16 vCPUs (AMD EPYC, Intel Xeon).", "first guesses at the step's saddles with the learned potential PET-MAD and D3(BJ) (117 atoms): 521 s on 16 vCPUs (AMD EPYC).", "relaxations with a learned potential, and not DFT (115 atoms): 40 s on one shared H100.", "checks of the proposed structures with the learned potential PET-MAD and D3(BJ) (117 atoms): 31 s on 8 vCPUs (Intel Xeon).", "r²SCAN+rVV10 relaxation in our DFT code, with the learned potential PET-MAD choosing the steps, 9 runs (112 to 115 atoms): 25 to 508 s each on 16 vCPUs (AMD EPYC, Intel Xeon).", "r²SCAN+rVV10 single point in our DFT code, with a search for lower electronic states, 11 runs (112 to 116 atoms): 40 to 293 s each on 16 vCPUs (AMD EPYC, AMD EPYC 9755, Intel Xeon).", "r²SCAN+rVV10 relaxation of a molecule in our DFT code, with the learned potential PET-MAD choosing the steps, 3 runs (1 to 5 atoms): 19 to 37 s each on 8 vCPUs (AMD EPYC, AMD EPYC 9755).", "r²SCAN+rVV10 single point of a molecule in our DFT code, with a search for lower electronic states, 3 runs (1 to 5 atoms): 27 to 60 s each on 8 vCPUs (AMD EPYC, Intel Xeon).", "r²SCAN+rVV10 search for saddles and their ends in our DFT code, with the learned potential PET-MAD choosing the steps (116 atoms): 6,844 s on 16 vCPUs (AMD EPYC).", "rev-vdW-DF2 single point of a molecule in our DFT code, with a search for lower electronic states, 2 runs (1 to 2 atoms): 17 to 29 s each on 8 vCPUs (AMD EPYC, AMD EPYC 9755).", "RPBE single point of a molecule in our DFT code, with a search for lower electronic states, 2 runs (1 to 2 atoms): 8 to 10 s each on 8 vCPUs (AMD EPYC, AMD EPYC 9755).", "HSE06-D3(BJ) single point of a molecule in our DFT code, with a search for lower electronic states, 2 runs (1 to 2 atoms): 9 to 19 s each on 8 vCPUs (AMD EPYC, AMD EPYC 9755).", "ωB97M-V single point of a molecule in our DFT code, with a search for lower electronic states, 2 runs (1 to 2 atoms): 31 to 95 s each on 8 vCPUs (AMD EPYC, AMD EPYC 9755).", "rev-vdW-DF2 single point in our DFT code, with a search for lower electronic states (115 atoms): 37 s on 16 vCPUs (AMD EPYC).", "RPBE single point in our DFT code, with a search for lower electronic states (115 atoms): 62 s on 16 vCPUs (Intel Xeon).", "HSE06-D3(BJ) single point in our DFT code, with a search for lower electronic states (115 atoms): 193 s on 16 vCPUs (AMD EPYC).", "ωB97M-V single point in our DFT code, with a search for lower electronic states (115 atoms): 787 s on 16 vCPUs (AMD EPYC).", "rev-vdW-DF2 single points on 3 structures in our DFT code, with a search for lower electronic states (116 atoms): 302 s on 16 vCPUs (AMD EPYC).", "RPBE single points on 3 structures in our DFT code, with a search for lower electronic states (116 atoms): 386 s on 16 vCPUs (Intel Xeon).", "HSE06-D3(BJ) single points on 3 structures in our DFT code, with a search for lower electronic states (116 atoms): 1,347 s on 16 vCPUs (Intel Xeon).", "ωB97M-V single points on 3 structures in our DFT code, with a search for lower electronic states (116 atoms): 18,384 s on 16 vCPUs (Intel Xeon).", "r²SCAN+rVV10 force constants by finite differences in our DFT code, 4 runs (114 to 116 atoms): 315 to 3,674 s each on 16 vCPUs (AMD EPYC, Intel Xeon).", "r²SCAN+rVV10 force constants by finite differences in our DFT code, 2 runs (1 to 2 atoms): 34 to 63 s each on 8 vCPUs (AMD EPYC, AMD EPYC 9755)."]}